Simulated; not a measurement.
{"formula": "Sr3NiC4", "space_group": "C2/m", "property": "Bader charges", "method": {"name": "r²SCAN, with Bader's analysis of the density", "program": "our DFT code", "known_error": "In our tests on over 100 crystals, our DFT code's and VASP's mean charges of an element differed by 0.01 e in the median, and by about 0.3 e at most, in perchlorates, where our DFT code's match a calculation with all the electrons."}, "notes": ["A Bader charge is not an oxidation state: in a salt it's usually smaller, and in an alloy it also counts how the atoms share the space.", "Our own script averages the atoms' charges, and gives any maximum of the density on a bond between two like atoms of a non-metal or metalloid to those atoms.", "Electrons between the atoms, as in an electride, count as an atom's unless the density has a maximum there."], "values": {"mean_charges_e": {"Sr": 1.4, "Ni": -0.31, "C": -0.97}, "mean_basin_volumes_Å3": {"Sr": 19.1, "Ni": 19.4, "C": 16.9}}, "structure": {"cell": {"a": 16.243, "b": 3.852, "c": 4.704, "beta": 100.73}, "sites": [["Sr", "2a", 0, 0, 0], ["Sr", "4i", 0.1727, 0, 0.7099], ["Ni", "2d", 0, 0.5, 0.5], ["C", "4i", 0.3438, 0, 0.789], ["C", "4i", 0.4082, 0, 0.6598]], "relaxed_in": "r²SCAN", "starting_structure": "a calculated one from the Alexandria database"}, "ground_state": {"method": "r²SCAN", "program": "our DFT code", "energy_above_hull_meV_per_atom": 25, "magnetic_order": "none"}, "run_times": {"this_property": ["Our DFT code, r²SCAN single point with Bader charges (8 atoms, 675 k-points): 9 s on 16 vCPUs (AMD EPYC)."]}}